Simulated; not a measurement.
{"formula": "Ag2GaAl2", "space_group": "P-3m1", "property": "Bader charges", "method": {"name": "r²SCAN, with Bader's analysis of the density", "program": "our DFT code", "known_error": "In our tests on over 100 crystals, our DFT code's and VASP's mean charges of an element differed by 0.01 e in the median, and by about 0.3 e at most, in perchlorates, where our DFT code's match a calculation with all the electrons."}, "notes": ["A Bader charge is not an oxidation state: in a salt it's usually smaller, and in an alloy it also counts how the atoms share the space.", "Our own script averages the atoms' charges, and gives any maximum of the density on a bond between two like atoms of a non-metal or metalloid to those atoms.", "Electrons between the atoms, as in an electride, count as an atom's unless the density has a maximum there."], "structure": {"cell": {"a": 2.941, "c": 11.144}, "sites": [["Ag", "2d", "1/3", "2/3", 0.2064], ["Ga", "1a", 0, 0, 0], ["Al", "2d", "1/3", "2/3", 0.5969]], "relaxed_in": "r²SCAN", "starting_structure": "a calculated one from the Alexandria database"}, "values": {"mean_charges_e": {"Ag": -0.39, "Ga": 0.09, "Al": 0.35}, "mean_basin_volumes_Å3": {"Ag": 18.7, "Ga": 16.6, "Al": 14.7}}, "ground_state": {"method": "r²SCAN", "program": "our DFT code", "energy_above_hull_meV_per_atom": 78, "magnetic_order": "none"}, "run_times": {"this_property": ["Our DFT code, r²SCAN single point with Bader charges (5 atoms, 1,445 k-points): 20 s on 4 vCPUs (Intel Xeon)."]}}